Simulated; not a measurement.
{"film": "hydrogenated amorphous silicon carbonitride (SiCN:H) with 21% H", "guest": "Al", "charge": "0", "method": "Plane-wave PAW DFT in our DFT code, at Γ, in fixed periodic cells with one added atom of the guest. Many starts were proposed by a learned potential, and r²SCAN found every structure here, with a cutoff of 330 eV, coarse grids and a held total spin. Energies are single points at those structures, with a free spin and the program's search for lower electronic states, in r²SCAN, r²SCAN+rVV10 and PBEsol at 570 eV, and in HSE06 and DD-PBE0 at 510 eV. (The cutoffs are smooth, and the program's warnings quote their upper ends, 10% higher.) Another method may prefer another site, spin or path than r²SCAN's. DD-PBE0 is PBE0 with 1/ε∞ of exact exchange, here 0.23. A full shell with a wide gap was tested for a magnetic state only in r²SCAN. There is no spin–orbit coupling, and no thermal or zero-point term. A cell's highest filled and lowest empty Kohn–Sham levels are given where they lie at the guest, shifted for its images, which can put them outside the gap.", "cells": "The film is modelled by 5 periodic cells, with no surface, which were chosen from 12 for a low energy and a wide gap. Each was built from chosen groups, with no dangling bond, by Wooten, Winer and Weaire's bond switching on our own rough springs, at a chosen 2.35 g/cm³, so its chemistry is assumed, and a deposited film has more defects. The learned potential PET-MAD-S 1.6 then relaxed each, with or without a brief anneal, and kept whichever of 60 or more local disturbances lowered it, and r²SCAN+rVV10 relaxed it to zero stress. This record uses 2 of them. Once relaxed, the first has one twofold N.", "check_against_measurements": "This film and charge haven't been checked. In the method's main check, which it missed, singly charged ions' barriers in SiO₂ and As₂Se₃ were about a quarter too low. Six looser comparisons were from 56% too low to 31% too high, and four disputed or doubtful measurements were missed by factors of 2 to 9.", "known_errors": "Cells' barriers scatter by a median 21% of their mean. A missed chain leaves a barrier too high, and a missed site too low. Searched twice as hard from another seed, 11 barriers under 2.8 eV moved by a mean of 7% (37% at worst). Higher ones are usually too high: 11 moved by a mean of 12% (39% at worst), mostly downwards. The RPA, at r²SCAN's structures, differed from 113 full shells' barriers by a mean of 4%, and VASP's r²SCAN from 14 barriers by 1%. In cells four times as large, 9 barriers at charge +1 moved by a mean of 1.4%, and 3 other saddles weren't found again. Real films have rarer and deeper traps, and other defects, than a few small cells do.", "film_alone": {"atoms_in_a_cell": {"Si": 46, "N": 32, "C": 26, "H": 28}, "density_g_per_cm3": 2.51, "r²SCAN_permittivity_at_Γ_as_a_median_of_three_cells": {"static": 7.48, "optical": 4.29}, "gap_at_Γ_eV": {"r²SCAN": 3.16, "r²SCAN+rVV10": 3.14, "PBEsol": 2.68, "HSE06": 3.91, "DD-PBE0": 4.5}, "flaws_summed_over_these_cells": {"N with 2 bonds": 1, "C with 5 bonds": 1, "Si with 5 bonds": 1, "N with 4 bonds": 1}}, "definitions": "A cell's barrier is the highest top on the lowest chain of hops found that takes the guest from its lowest site to a site at least 10 Å away, and counts from the lowest site. The search, in r²SCAN, pulled the guest from the low sites in many directions, ran elastic bands between some of them, converged the saddles that mattered, and relaxed to both sides of each. The other methods were run only at the first site and r²SCAN's one or two highest tops, so they can miss their own highest. It's that atom's own barrier, with no field and no other defect. The charge is the whole cell's, and the barrier has no correction for its images. The film's strain energy is that of its atoms as they stand, with the guest taken away, over the untouched film. Its lasting change compares the last site with the first, each emptied and relaxed. Two of the film's atoms count as bonded up to 0.33 Å over their covalent radii's sum, unless both are Si, Ge, B or P and they share two or more N, O or C neighbours. A bond is listed as broken or made only if their distance also changes by over 0.5 Å, and a metal's contacts with metals, Si or Ge aren't listed.", "this_charge's_mean_energy_over_the_stablest_at_mid-gap_eV": {"r²SCAN": 0.0, "HSE06": 0.0}, "mean_barrier_eV": {"r²SCAN": 4.64, "r²SCAN+rVV10": 4.55, "PBEsol": 4.28, "HSE06": 4.77, "DD-PBE0": 4.75}, "methods_spread_percent_of_r²SCAN's": 11, "methods_agree_on_the_cells'_order": true, "rates": {"about": "log₁₀ of the rate a second of such a move, from each method's mean barrier, with an assumed prefactor of 10¹³ a second, no field, and the film and the charge unchanged. An error of 0.2 eV is 1.5 powers of ten at 400 °C.", "100 °C": {"r²SCAN": -49.7, "r²SCAN+rVV10": -48.5, "PBEsol": -44.8, "HSE06": -51.4, "DD-PBE0": -51.2, "r²SCAN's_slowest_and_fastest_cells": [-56.8, -42.5]}, "400 °C": {"r²SCAN": -21.7, "r²SCAN+rVV10": -21.1, "PBEsol": -19.0, "HSE06": -22.7, "DD-PBE0": -22.6, "r²SCAN's_slowest_and_fastest_cells": [-25.7, -17.7]}}, "by_cell": {"cell 1": {"search": "9 paths that a learned potential proposed, 429 pulls (103 of them drawing together atoms of the film that had lost a bond) and 28 bands met 333 sites and 74 converged saddles, in 29,127 force calls, of which the last 7,721 gained little or nothing.", "barrier_eV": {"r²SCAN": 5.17, "r²SCAN+rVV10": 5.07, "PBEsol": 4.67, "HSE06": 5.32, "DD-PBE0": 5.29}, "r²SCAN": {"lowest_site": {"film's_bonds_changed": {"broken": {"Si–N": 4, "Si–H": 1, "Si–C": 2, "C–H": 1}, "made": {"Si–H": 2, "Si–C": 1, "Si–N": 3}}, "neighbours_Å": "N 1.88, N 1.89, C 1.94, H 1.96, Si 2.56", "guest's_Bader_charge_e": 2.39, "cell's_moment_μB": 1.0, "guest's_Hirshfeld_moment_μB": 0.14, "highest_filled_level": {"over_the_film's_valence_edge_eV": 0.43, "share_on_the_guest": 0.1}, "lowest_empty_level": {"over_the_film's_valence_edge_eV": 1.91, "share_on_the_guest": 0.12}, "film's_strain_energy_eV": 2.06, "atoms_within_3.6_Å_of_the_guest_xyz": "N 1.52 -1.02 0.43; N 0.52 1.11 -1.44; C -1.54 -1.07 -0.48; H 0.06 -0.13 1.95; H -2.01 -1.51 0.41; Si 1.54 1.94 0.65; Si 1.56 -0.48 2.03; N -1.46 2.39 -0.47; Si -0.64 -2.28 -1.59; Si -0.80 1.95 -2.04; Si 2.40 -1.57 -0.94; H -1.11 2.06 2.01; Si 2.10 1.34 -2.01; Si -2.90 -0.14 -1.48; N -0.51 -1.26 -3.02; Si -0.99 3.08 0.95; C 2.12 1.27 2.31; N 2.92 1.90 -0.39; N 0.67 3.40 0.64; C 2.42 -0.48 -2.53; H -1.05 -0.79 3.29; C 1.22 -2.83 -1.77"}, "highest_top": {"distance_from_the_lowest_site_Å": 3.4, "film's_bonds_changed_since_then": {"made": {"Si–N": 2}}, "neighbours_Å": "H 1.74, H 1.94, N 2.34", "guest's_Bader_charge_e": 1.21, "cell's_moment_μB": 1.0, "guest's_Hirshfeld_moment_μB": 0.15, "highest_filled_level": {"over_the_film's_valence_edge_eV": 0.28, "share_on_the_guest": 0.29}, "lowest_empty_level": {"over_the_film's_valence_edge_eV": 1.49, "share_on_the_guest": 0.12}, "film's_strain_energy_eV": 1.68, "atoms_within_3.6_Å_of_the_guest_xyz": "H 1.69 0.42 -0.14; H -0.24 -1.89 -0.39; N 0.73 -1.09 1.94; H -0.30 1.95 1.27; H -2.36 -0.83 0.11; H -1.52 0.80 -1.90; H 1.70 -1.18 1.65; N 0.56 1.89 1.82; H 1.64 -1.82 -1.63; Si 0.47 0.38 2.90; C -0.85 1.37 -2.55; Si 2.53 1.90 0.07; H -2.29 1.85 1.34; Si -0.17 -3.31 0.15; C -3.45 -0.91 -0.03"}, "hops": [{"top_eV": 5.17, "neighbours_at_the_top_Å": "H 1.74, H 1.94, N 2.34", "next_site_eV": 3.43, "neighbours_there_Å": "H 1.73, C 1.93", "guest_moves_Å": 2.6, "film's_largest_move_Å": 2.0}, {"top_eV": 3.92, "neighbours_at_the_top_Å": "C 1.92", "next_site_eV": 3.52, "neighbours_there_Å": "C 1.94, H 1.98, N 2.07", "guest_moves_Å": 1.9, "film's_largest_move_Å": 0.6}, {"top_eV": 4.46, "neighbours_at_the_top_Å": "N 1.90, N 2.02", "next_site_eV": 4.01, "neighbours_there_Å": "N 1.85, H 1.95, N 2.07, N 2.10", "guest_moves_Å": 3.8, "film's_largest_move_Å": 1.9, "lesser_sites_passed": 2}, {"top_eV": 4.38, "top_is": "the highest point of a pull or a band, as no saddle converged", "neighbours_at_the_top_Å": "N 1.92, N 2.07, N 2.11, C 2.16", "next_site_eV": 3.36, "neighbours_there_Å": "N 1.96, N 2.01, N 2.01, N 2.04, C 2.14", "guest_moves_Å": 1.4, "film's_largest_move_Å": 0.9}, {"top_eV": 4.08, "neighbours_at_the_top_Å": "N 1.89, N 2.00, N 2.03, N 2.34, C 2.35", "next_site_eV": 1.94, "neighbours_there_Å": "N 1.82, N 1.91, N 2.04, N 2.06, N 2.39", "guest_moves_Å": 2.3, "film's_largest_move_Å": 1.4, "lesser_sites_passed": 3}, {"top_eV": 4.06, "neighbours_at_the_top_Å": "N 1.75, N 1.92, C 2.02, Si 2.23, N 2.39", "next_site_eV": 2.08, "neighbours_there_Å": "N 1.77, N 1.85, C 2.14, Si 2.83", "guest_moves_Å": 2.6, "film's_largest_move_Å": 0.9}], "film's_bonds_changed_at_the_end": {"broken": {"Si–N": 1}, "made": {"Si–C": 1, "Si–N": 1}}, "lasting_change_in_the_film_eV": 0.74}}, "cell 2": {"search": "9 paths that a learned potential proposed, 635 pulls (132 of them drawing together atoms of the film that had lost a bond) and 39 bands met 401 sites and 79 converged saddles, in 37,001 force calls, of which the last 4,686 gained little or nothing.", "barrier_eV": {"r²SCAN": 4.11, "r²SCAN+rVV10": 4.04, "PBEsol": 3.89, "HSE06": 4.23, "DD-PBE0": 4.21}, "r²SCAN": {"lowest_site": {"film's_bonds_changed": {"broken": {"Si–N": 3, "N–H": 1}, "made": {"Si–H": 1, "Si–N": 1}}, "neighbours_Å": "N 1.88, N 1.95, N 2.01, Si 2.54", "guest's_Bader_charge_e": 2.29, "cell's_moment_μB": 1.0, "guest's_Hirshfeld_moment_μB": 0.15, "highest_filled_level": {"over_the_film's_valence_edge_eV": 0.33, "share_on_the_guest": 0.15}, "lowest_empty_level": {"over_the_film's_valence_edge_eV": 1.42, "share_on_the_guest": 0.13}, "film's_strain_energy_eV": 4.16, "atoms_within_3.6_Å_of_the_guest_xyz": "N -0.26 0.09 -1.86; N -1.42 -1.11 0.75; N 1.08 -1.68 -0.17; H 1.82 1.49 -0.46; Si -0.62 -2.43 -0.03; Si 0.70 0.49 2.39; H 0.22 2.46 -0.96; Si 0.11 1.74 -2.24; H -2.04 2.00 -0.18; Si 2.01 -1.63 1.39; H -0.92 2.57 1.08; Si -0.24 -1.47 -2.73; C 2.86 -0.01 1.30; C 0.86 -1.43 2.72; Si -1.93 -0.87 2.43; Si 3.13 0.79 -0.33; C -0.97 0.63 3.08; C -1.86 2.76 0.57; Si 2.31 -2.04 -1.39; N 3.19 -0.53 -1.47; C -1.15 -2.89 -1.76"}, "highest_top": {"distance_from_the_lowest_site_Å": 6.5, "film's_bonds_changed_since_then": {"broken": {"Si–C": 1}, "made": {"Si–N": 1}}, "neighbours_Å": "N 2.04, N 2.10, C 2.29", "guest's_Bader_charge_e": 1.62, "cell's_moment_μB": 1.0, "guest's_Hirshfeld_moment_μB": 0.59, "lowest_empty_level": {"over_the_film's_valence_edge_eV": 1.73, "share_on_the_guest": 0.43}, "film's_strain_energy_eV": 5.01, "atoms_within_3.6_Å_of_the_guest_xyz": "N -0.06 -1.56 1.32; N -1.95 -0.65 -0.42; C 0.18 1.22 1.93; H -0.87 1.39 1.63; Si -1.91 -1.34 1.24; Si 0.64 -0.48 2.65; H 0.62 2.64 -0.66; H 1.50 -1.64 -1.97; H -0.47 0.65 -2.92; Si -3.04 0.78 -0.89; Si 0.58 -3.24 1.01; N -2.38 2.40 -0.92; C -2.37 -0.25 2.60"}, "hops": [{"top_eV": 2.53, "neighbours_at_the_top_Å": "N 1.83, C 2.23", "next_site_eV": 1.39, "neighbours_there_Å": "N 1.91, N 1.95, N 2.12", "guest_moves_Å": 4.2, "film's_largest_move_Å": 1.0, "lesser_sites_passed": 3}, {"top_eV": 1.78, "neighbours_at_the_top_Å": "N 1.86, N 2.15, C 2.26", "next_site_eV": 1.45, "neighbours_there_Å": "N 1.88, C 2.11, N 2.20", "guest_moves_Å": 1.3, "film's_largest_move_Å": 0.8}, {"top_eV": 4.11, "neighbours_at_the_top_Å": "N 2.04, N 2.10, C 2.29", "next_site_eV": 2.07, "neighbours_there_Å": "N 1.83, N 2.01, N 2.04", "guest_moves_Å": 3.2, "film's_largest_move_Å": 1.2, "lesser_sites_passed": 2}, {"top_eV": 3.12, "top_is": "the highest point of a pull or a band, as no saddle converged", "neighbours_at_the_top_Å": "N 1.79, N 1.97, N 2.44", "next_site_eV": 2.88, "neighbours_there_Å": "N 1.79, N 1.98, N 2.29", "guest_moves_Å": 1.4, "film's_largest_move_Å": 0.3}, {"top_eV": 3.83, "neighbours_at_the_top_Å": "N 1.80, N 1.89, N 1.99", "next_site_eV": 1.75, "neighbours_there_Å": "N 1.80, N 1.82, N 1.87, C 2.17", "guest_moves_Å": 2.8, "film's_largest_move_Å": 1.4}, {"top_eV": 3.14, "top_is": "a site with next to no barrier beside it", "neighbours_at_the_top_Å": "N 1.84, N 1.95, Si 2.31, C 2.34, N 2.40", "next_site_eV": 3.14, "neighbours_there_Å": "N 1.84, N 1.95, Si 2.31, C 2.34, N 2.40", "guest_moves_Å": 1.1, "film's_largest_move_Å": 1.4}], "film's_bonds_changed_at_the_end": {"broken": {"Si–C": 1, "Si–N": 3}, "made": {"Si–N": 2}}, "lasting_change_in_the_film_eV": 0.82}}}, "doubts": ["Some of these results are doubtful; see the notes after them."], "notes_on_the_results": {"doubts": ["At the lowest site in cell 1, the guest binds to or undoes a flaw of the cell's own (C with 5 bonds, N with 2 bonds), which may hold some of the charge, and may be rarer in a real film.", "At the lowest site in cell 2, the guest binds to or undoes a flaw of the cell's own (N with 4 bonds, Si with 5 bonds), which may hold some of the charge, and may be rarer in a real film."]}, "run_times": ["further relaxations at one charge, in r²SCAN at the searches' cutoff, in our DFT code, 2 runs (133 atoms): 94 to 139 s each on one H200.", "a stretch of the search for hops, in r²SCAN at the searches' cutoff, in our DFT code, 6 runs (133 atoms): 649 to 3,298 s each on one H200.", "searches for saddles and their ends with a learned potential, and not DFT, 4 runs (133 atoms): 730 to 981 s each on one shared H100.", "saddles from proposed paths, in r²SCAN at the searches' cutoff, in our DFT code, 2 runs (133 atoms): 414 to 472 s each on one H200.", "bands that could complete a lower chain, in r²SCAN at the searches' cutoff, in our DFT code, 3 runs (133 atoms): 39 to 101 s each on one H100.", "single points in r²SCAN, with the search for lower states, in our DFT code, 8 runs (132 to 133 atoms): 99 to 659 s each on 8 vCPUs (AMD EPYC, AMD EPYC 9755, Intel Xeon, Intel Xeon 6975P-C).", "single points in r²SCAN, then r²SCAN+rVV10, then PBEsol, with the search for lower states, in our DFT code, 4 runs (133 atoms): 148 to 329 s each on 8 vCPUs (AMD EPYC, AMD EPYC 9755, Intel Xeon).", "single points in HSE06, then DD-PBE0, with the search for lower states, in our DFT code, 3 runs (133 atoms): 21 to 26 s each on one H200.", "relaxations of the film with the guest taken out, in r²SCAN at the searches' cutoff, in our DFT code, 2 runs (132 atoms): 257 to 510 s each on 4 vCPUs (AMD EPYC 9755, Intel Xeon).", "a stretch of the search for hops, in r²SCAN at the searches' cutoff, in our DFT code (133 atoms): 858 s on one H100.", "single points in HSE06, then DD-PBE0, with the search for lower states, in our DFT code (133 atoms): 22 s on one H100."]}